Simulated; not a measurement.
{"formula": "Zr3PdN", "space_group": "Cmcm", "property": "optical response and colour of a metal", "method": {"name": "r²SCAN", "program": "dft", "known_error": "In our tests on 21 metals, its reflectance near 633 nm missed the measured one by 4 percentage points in the median, but by 19 to 28 in copper, TiN and AuAl₂, and in an earlier test by 38 in VN."}, "notes": ["The spectrum is that of independent particles, without local fields or spin–orbit coupling. The free electrons' damping isn't calculated, but taken as 0.1 eV. The transitions between bands are smeared by 0.1 eV, and their lifetimes, which would smooth peaks and dips, are left out.", "A reflectance is a flat surface's at normal incidence, and the colour is that of its mirror reflection in daylight. They and ε are means over polarisations. The film is free-standing and has that mean ε, and the sunlight is AM1.5G. The sphere is far smaller than the wavelength, and a value for a range is a mean over photon energy.", "The lowest plasmon is taken as the first energy at which ε₁ rises through zero with an ε₂ under 2, or under 5 if that zero is sharp. The strongest peak of energy loss can lie far higher. Over 8 eV ε₁ often grazes zero, so the plasmon can be many eV wide, and another zero could have counted. Its energy hasn't been tested against measurement."], "structure": {"cell": {"a": 3.336, "b": 11.466, "c": 8.952}, "sites": [["Zr", "4c", 0, 0.0548, 0.25], ["Zr", "8f", 0, 0.373, 0.0556], ["Pd", "4c", 0, 0.7509, 0.25], ["N", "4a", 0, 0, 0]], "relaxed_in": "r²SCAN", "starting_structure": "a calculated one from the Alexandria database"}, "values": {"unscreened_plasma_energy_of_free_electrons_eV": 3.36, "least_unscreened_plasma_energy_over_polarisations_eV": 2.86, "polarisation_of_plasmon_and_onset": "along a", "lowest_plasmon_eV": 14.88, "interband_onset_eV": null, "reflectance_percent": {"450 nm": 45, "550 nm": 57, "633 nm": 55, "650 nm": 55}, "permittivity_at_633_nm": {"ε1": -0.94, "ε2": 21}, "interband_ε2": {"0.5 eV": 52, "0.75 eV": 37, "1 eV": 31, "1.25 eV": 31, "1.5 eV": 27, "2 eV": 20, "3 eV": 8.8, "5 eV": 9.2}, "plasmonic_quality_−ε1/ε2_at_633_nm": 0.05, "colour_CIELAB": {"L*": 79, "a*": -5, "b*": 10, "C*": 11}, "sunlight_absorbed_by_an_opaque_piece_percent": 44, "daylight_through_a_10_nm_film_percent": 25, "width_of_hyperbolic_range_eV": 0.0, "absorption_of_a_small_sphere_in_water_um2_per_um3": {"400 to 700 nm": 20, "700 to 1350 nm": 4.9}, "mean_interband_ε2_from_800_to_2500_nm": 34}, "ground_state": {"method": "r²SCAN", "program": "dft", "energy_above_hull_meV_per_atom": 0, "magnetic_order": "none"}, "notes_on_the_results": {"notes": ["The free electrons' plasma energy is 3.36 eV (3.7 along a, 3.4 along b and 2.9 along c). The plasmon is given for light polarised along a, where the crystal conducts best. That polarisation's ε₁ first rises through zero at 0.92 eV, but with an ε₂ of 35 that is too damped to count as a plasmon. The lowest zero that is sharp, or has little loss, is the plasmon at 14.88 eV.", "Up to 8 eV, the mean ε₂ of the transitions between bands has a local peak of 12 at 4.3 eV. For light polarised along a, the ε₂ of the transitions between bands is already over 1 at 0.3 eV, the lowest energy that is looked at, so no onset is given. A clear window, in which it stays under 1 just above the plasmon, is looked for only where the plasmon lies under 5 eV.", "At 633 nm, by axis, ε is −2.5 + 21i along a, −1.1 + 20i along b and 0.79 + 21i along c. Depending on the polarisation, it reflects 57% along a, 55% along b and 54% along c, a contrast of 3 points.", "Between 0.5 and 5 eV, a small sphere of it in water absorbs with its most prominent peak at 3.04 eV, where its cross-section for each volume is 32 μm² per μm³ and ε is −0.06 + 7.8i for the polarisation that absorbs most. By 5 eV that cross-section has risen further, to 52. The sphere's plasmon needs ε₁ near −3.5 and a small ε₂.", "From 4.62 eV to 5.73 eV, ε₁ is negative for one polarisation and positive for another, and that is the widest of several such stretches. But to count as hyperbolic it has to be larger in size than ε₂ in both, and no such range is 0.05 eV wide. Within that stretch it comes nearest at 5.22 eV, where ε is 0.26 + 8.4i along a, −0.98 + 8.4i along b and 0.87 + 7.8i along c."]}, "run_times": {"this_property": ["r²SCAN single point with independent-particle optics (10 atoms, 432 k-points, 91 empty bands): 71 min on 4 vCPUs (AMD EPYC)."]}}